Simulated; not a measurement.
{"material": "amorphous Al₀.₆Mg₀.₄O₀.₉₅N₀.₂₄ on GaN", "family": "amorphous insulators on GaN and silicon carbide", "design": {"channel": "GaN", "host": "Al", "guest": "Mg", "share": 0.4, "nitrogen": 0.2}, "what": "one cell of amorphous Al₀.₆Mg₀.₄O₀.₉₅N₀.₂₄", "formula": "Al36Mg24N14O57", "method": "Quenched from the melt with the learned potential PET-MAD, which also gave the vibrations, and relaxed with its cell in r²SCAN (our DFT code). The gap with vibrations is from one snapshot, so its difference from the gap at rest is noisy. A gap is at Γ. It passes over one filled level for every 20 anions, and up to as many empty ones that are spread over fewer than ten atoms. The optical permittivity is from r²SCAN in VASP.", "check_against_measurements": {"summary": "Barriers for holes were compared with 18 photoemission values from three groups, mostly of simple oxides on GaN. A change of insulator within one group's values was 0.63 eV off, against 1.03 eV for predicting no change, but among the metal oxides alone it was hardly better than predicting no change. Barriers for electrons failed the same check (1.6 eV off, no better than no change), and oxynitrides, the interface's own dipole and the other properties are unchecked.", "properties": {"barrier for holes": {"bar": "missed, with an error in a change of 0.63 eV, where 0.5 was allowed and predicting no change gives 1.03", "least_change_taken_as_resolved": "0.65 eV"}}, "failed": {"barrier for electrons": "an error in a change of 1.63 eV, against a bar of 0.50 and 1.60 for predicting no change"}}, "known_limit": "Against 12 measured cases on GaN and SiC, ten of this method's conduction edges were within about 0.8 eV, as often high as low. MgO's was about 3 eV too low, and that of an oxide of Al and Ti 1.5 eV too high. So a change in the barrier for electrons between insulators was no better than predicting none.", "caveats": ["By our own rule, a cell is partly crystallised if its cations' strongest Bragg peak is over half a perfect crystal's. Glassy ones have 0.15 to 0.4 of it, and some lie between.", "The hybrid's gaps of these glasses can miss those of real films by about 2 eV either way. Silica's is 9.9 eV against a measured 8.9 (Afanas'ev and Stesmans, 2000), and MgO's barriers on GaN are 2.3 eV for holes and 0.1 for electrons, against a measured 1.2 and 2.8 (Supardan and colleagues, 2019)."], "quench_ps": 14.1, "partly_crystallised": false, "density_g_cm3": 2.788, "optical_permittivity_zz": 2.996, "gap_ev": {"r2scan": 3.11, "hse06": 3.951, "dielectric_dependent_pbe0": 5.381, "dielectric_dependent_pbe0_with_vibrations": 5.324}, "cations": {"Al": {"anions_around": 4.083, "median_bond_angstrom": 1.804}, "Mg": {"anions_around": 4.292, "median_bond_angstrom": 2.05}}, "largest_force_left_ev_angstrom": 0.044, "structure_from_learned_potential": {"lattice_angstrom": [[11.67, 0.0, 0.0], [0.0, 11.67, 0.0], [0.0, 0.0, 11.67]], "sites_fractional": [["O", 0.5797, 0.1739, 0.8853], ["Al", 0.9502, 0.1633, 0.5669], ["Al", 0.692, 0.2224, 0.5756], ["Mg", 0.0477, 0.5355, 0.1835], ["O", 0.1178, 0.0099, 0.4142], ["O", 0.3858, 0.0725, 0.9971], ["O", 0.8115, 0.6357, 0.4424], ["O", 0.3845, 0.6792, 0.7102], ["Al", 0.0955, 0.0345, 0.8159], ["O", 0.0312, 0.1082, 0.201], ["Al", 0.8426, 0.2642, 0.3727], ["O", 0.5527, 0.5462, 0.0385], ["N", 0.8184, 0.2546, 0.2138], ["Mg", 0.7434, 0.9071, 0.3373], ["N", 0.6625, 0.0915, 0.6463], ["N", 0.8967, 0.7399, 0.6789], ["Mg", 0.3426, 0.1885, 0.2859], ["Mg", 0.2312, 0.0709, 0.0781], ["Al", 0.0074, 0.0007, 0.308], ["O", 0.2245, 0.7878, 0.3665], ["O", 0.9473, 0.3942, 0.7922], ["O", 0.6045, 0.6957, 0.3014], ["Mg", 0.621, 0.3434, 0.8931], ["O", 0.1294, 0.3956, 0.2036], ["O", 0.177, 0.668, 0.5651], ["Al", 0.3546, 0.0624, 0.6681], ["O", 0.9856, 0.1479, 0.8221], ["O", 0.2911, 0.0216, 0.534], ["Al", 0.6367, 0.6317, 0.9537], ["Al", 0.4771, 0.9938, 0.2405], ["Al", 0.9621, 0.7648, 0.3189], ["Mg", 0.6186, 0.4797, 0.6075], ["O", 0.5807, 0.9443, 0.3326], ["Mg", 0.6487, 0.1994, 0.2304], ["Al", 0.9199, 0.3946, 0.9472], ["O", 0.4841, 0.1438, 0.2051], ["Al", 0.8307, 0.7561, 0.5346], ["Al", 0.1658, 0.6495, 0.4179], ["N", 0.4971, 0.4297, 0.785], ["Al", 0.5221, 0.4408, 0.1403], ["O", 0.2248, 0.9024, 0.0981], ["O", 0.7626, 0.5027, 0.6684], ["Al", 0.7481, 0.6497, 0.3025], ["Al", 0.8772, 0.1203, 0.1796], ["Al", 0.3573, 0.8479, 0.0537], ["O", 0.961, 0.5242, 0.0231], ["O", 0.9674, 0.1909, 0.4182], ["Mg", 0.7776, 0.8795, 0.9765], ["O", 0.0268, 0.2952, 0.0135], ["Al", 0.5073, 0.162, 0.0402], ["O", 0.0428, 0.9105, 0.7582], ["O", 0.869, 0.0751, 0.0334], ["O", 0.7786, 0.5534, 0.1887], ["Al", 0.9302, 0.5335, 0.4289], ["O", 0.6988, 0.2244, 0.4207], ["Al", 0.8852, 0.422, 0.6499], ["Mg", 0.3377, 0.6126, 0.5644], ["Al", 0.9887, 0.1532, 0.9767], ["Al", 0.5007, 0.5997, 0.3652], ["Al", 0.4432, 0.3406, 0.665], ["O", 0.3603, 0.2158, 0.6691], ["Mg", 0.0896, 0.2511, 0.2817], ["O", 0.3386, 0.5807, 0.9048], ["O", 0.8924, 0.0248, 0.5819], ["O", 0.6797, 0.7504, 0.0379], ["O", 0.2492, 0.517, 0.4008], ["O", 0.9493, 0.8279, 0.4553], ["O", 0.0931, 0.0413, 0.9738], ["O", 0.7127, 0.999, 0.8774], ["Al", 0.6014, 0.059, 0.7832], ["Mg", 0.2221, 0.2314, 0.775], ["O", 0.65, 0.1176, 0.084], ["N", 0.1487, 0.6491, 0.0887], ["Mg", 0.2536, 0.7066, 0.818], ["O", 0.9837, 0.4991, 0.5678], ["Al", 0.2913, 0.5972, 0.0488], ["O", 0.038, 0.8673, 0.2331], ["O", 0.4787, 0.897, 0.1259], ["O", 0.4476, 0.5267, 0.2447], ["O", 0.2355, 0.2149, 0.1579], ["N", 0.9351, 0.7829, 0.9693], ["N", 0.2436, 0.0577, 0.785], ["O", 0.8232, 0.772, 0.257], ["O", 0.4362, 0.7001, 0.4569], ["O", 0.3053, 0.4482, 0.0831], ["Al", 0.0469, 0.6472, 0.9708], ["O", 0.3731, 0.709, 0.1101], ["Mg", 0.557, 0.816, 0.4393], ["N", 0.8451, 0.2673, 0.6277], ["Al", 0.7326, 0.1324, 0.9607], ["Al", 0.2912, 0.3785, 0.4587], ["Mg", 0.1918, 0.7744, 0.2022], ["O", 0.8553, 0.0158, 0.2881], ["O", 0.5723, 0.3182, 0.5837], ["Al", 0.8786, 0.251, 0.7835], ["O", 0.3383, 0.0083, 0.3065], ["N", 0.7113, 0.8537, 0.5126], ["O", 0.6228, 0.3743, 0.236], ["O", 0.5023, 0.3217, 0.0363], ["O", 0.7648, 0.5686, 0.9149], ["Mg", 0.7872, 0.6299, 0.7637], ["Al", 0.9807, 0.7828, 0.8111], ["Al", 0.1844, 0.3303, 0.0664], ["O", 0.2072, 0.2486, 0.4216], ["Mg", 0.3784, 0.3978, 0.9345], ["O", 0.3957, 0.3322, 0.3588], ["Al", 0.4528, 0.5788, 0.8036], ["Al", 0.1759, 0.1251, 0.5026], ["Al", 0.254, 0.9321, 0.404], ["N", 0.0306, 0.6242, 0.3379], ["N", 0.855, 0.4167, 0.3701], ["N", 0.0895, 0.6669, 0.823], ["Mg", 0.0494, 0.8955, 0.0594], ["Al", 0.3591, 0.9967, 0.8698], ["Mg", 0.2954, 0.4512, 0.2501], ["N", 0.4659, 0.9825, 0.7524], ["Al", 0.7764, 0.4083, 0.235], ["N", 0.7961, 0.2777, 0.9155], ["Mg", 0.8305, 0.6483, 0.055], ["Mg", 0.4761, 0.8106, 0.7735], ["Mg", 0.5617, 0.3535, 0.402], ["O", 0.3511, 0.8428, 0.901], ["Al", 0.7475, 0.9832, 0.586], ["Mg", 0.0525, 0.6205, 0.6608], ["O", 0.2385, 0.3072, 0.9204], ["O", 0.3462, 0.431, 0.588], ["Mg", 0.5427, 0.7374, 0.1465], ["Mg", 0.9961, 0.8954, 0.5996], ["O", 0.093, 0.1614, 0.6203], ["O", 0.5732, 0.509, 0.4555], ["O", 0.5711, 0.6772, 0.826]]}, "structure_after_r2scan": {"lattice_angstrom": [[11.783, -0.001, -0.136], [-0.001, 11.485, -0.198], [-0.136, -0.198, 11.723]], "sites_fractional": [["O", 0.5801, 0.1727, 0.8856], ["Al", 0.9529, 0.1571, 0.5699], ["Al", 0.6895, 0.2202, 0.5721], ["Mg", 0.047, 0.5374, 0.1828], ["O", 0.1239, 0.0157, 0.4092], ["O", 0.388, 0.0751, 0.9948], ["O", 0.8138, 0.6317, 0.4411], ["O", 0.3782, 0.6752, 0.7131], ["Al", 0.0989, 0.0344, 0.8199], ["O", 0.0255, 0.1077, 0.1998], ["Al", 0.842, 0.2529, 0.3736], ["O", 0.5576, 0.5575, 0.05], ["N", 0.815, 0.2479, 0.2147], ["Mg", 0.7428, 0.9047, 0.3366], ["N", 0.6646, 0.0921, 0.6489], ["N", 0.8994, 0.7394, 0.6804], ["Mg", 0.344, 0.1881, 0.2807], ["Mg", 0.2337, 0.0735, 0.066], ["Al", 0.0012, 0.0128, 0.3163], ["O", 0.2268, 0.7889, 0.3661], ["O", 0.9412, 0.395, 0.7918], ["O", 0.6076, 0.6979, 0.3033], ["Mg", 0.6204, 0.3428, 0.8914], ["O", 0.1331, 0.3999, 0.2003], ["O", 0.1752, 0.6757, 0.5656], ["Al", 0.3515, 0.0626, 0.6692], ["O", 0.9849, 0.1464, 0.8173], ["O", 0.2923, 0.025, 0.5324], ["Al", 0.6368, 0.6332, 0.9543], ["Al", 0.4787, 0.994, 0.2412], ["Al", 0.9638, 0.7673, 0.3205], ["Mg", 0.6176, 0.4831, 0.6093], ["O", 0.5833, 0.9508, 0.3348], ["Mg", 0.6497, 0.194, 0.2324], ["Al", 0.9169, 0.3956, 0.9455], ["O", 0.4855, 0.1444, 0.2026], ["Al", 0.8324, 0.7541, 0.5358], ["Al", 0.1648, 0.6544, 0.4179], ["N", 0.4949, 0.4264, 0.7895], ["Al", 0.5278, 0.4453, 0.1432], ["O", 0.2246, 0.9061, 0.0967], ["O", 0.7642, 0.5021, 0.6653], ["Al", 0.7491, 0.648, 0.3033], ["Al", 0.8736, 0.1138, 0.1736], ["Al", 0.3561, 0.8485, 0.0542], ["O", 0.9559, 0.5271, 0.0242], ["O", 0.9568, 0.1618, 0.4186], ["Mg", 0.7794, 0.8814, 0.9767], ["O", 0.0245, 0.298, 0.0123], ["Al", 0.5096, 0.1625, 0.0399], ["O", 0.0516, 0.9049, 0.7632], ["O", 0.8674, 0.0706, 0.0259], ["O", 0.781, 0.5462, 0.1919], ["Al", 0.9337, 0.5311, 0.4292], ["O", 0.6969, 0.2196, 0.4186], ["Al", 0.8856, 0.42, 0.6451], ["Mg", 0.3377, 0.6186, 0.5607], ["Al", 0.9825, 0.1551, 0.9716], ["Al", 0.5054, 0.6056, 0.3693], ["Al", 0.4424, 0.3408, 0.6632], ["O", 0.3558, 0.2179, 0.6675], ["Mg", 0.0983, 0.252, 0.267], ["O", 0.3338, 0.5769, 0.9052], ["O", 0.8988, 0.0195, 0.5993], ["O", 0.6841, 0.7541, 0.0396], ["O", 0.2529, 0.5236, 0.4013], ["O", 0.9487, 0.8282, 0.4589], ["O", 0.0902, 0.0455, 0.9738], ["O", 0.7097, 0.9934, 0.8715], ["Al", 0.5991, 0.0562, 0.7798], ["Mg", 0.2135, 0.2337, 0.7659], ["O", 0.6507, 0.1155, 0.0802], ["N", 0.1458, 0.6486, 0.0906], ["Mg", 0.2504, 0.7059, 0.8205], ["O", 0.9854, 0.4969, 0.5691], ["Al", 0.2852, 0.5964, 0.0476], ["O", 0.0376, 0.8708, 0.2388], ["O", 0.4801, 0.8949, 0.1258], ["O", 0.4503, 0.5298, 0.2471], ["O", 0.2339, 0.2152, 0.1542], ["N", 0.9352, 0.7842, 0.9704], ["N", 0.2432, 0.0584, 0.784], ["O", 0.8259, 0.7672, 0.2565], ["O", 0.4417, 0.7083, 0.462], ["O", 0.3041, 0.4476, 0.0818], ["Al", 0.0434, 0.6486, 0.9732], ["O", 0.3686, 0.7092, 0.1101], ["Mg", 0.5585, 0.8278, 0.4443], ["N", 0.8449, 0.2635, 0.6227], ["Al", 0.7291, 0.1306, 0.9568], ["Al", 0.2919, 0.3827, 0.4552], ["Mg", 0.1912, 0.7799, 0.2013], ["O", 0.8505, 0.009, 0.2769], ["O", 0.5703, 0.3177, 0.5824], ["Al", 0.8749, 0.2486, 0.779], ["O", 0.343, 0.0092, 0.307], ["N", 0.7152, 0.8536, 0.5139], ["O", 0.6241, 0.3743, 0.2391], ["O", 0.5045, 0.3251, 0.0367], ["O", 0.7608, 0.5645, 0.9151], ["Mg", 0.801, 0.6245, 0.7694], ["Al", 0.9828, 0.7827, 0.8152], ["Al", 0.1838, 0.3329, 0.0623], ["O", 0.2044, 0.254, 0.4177], ["Mg", 0.3758, 0.3933, 0.9341], ["O", 0.394, 0.3344, 0.3564], ["Al", 0.446, 0.5763, 0.8065], ["Al", 0.1793, 0.1323, 0.5009], ["Al", 0.2567, 0.9364, 0.4015], ["N", 0.0299, 0.6233, 0.34], ["N", 0.862, 0.4066, 0.3747], ["N", 0.0878, 0.6625, 0.8269], ["Mg", 0.0455, 0.9046, 0.0674], ["Al", 0.3595, 0.9966, 0.8669], ["Mg", 0.2986, 0.4564, 0.2488], ["N", 0.4628, 0.981, 0.7494], ["Al", 0.7781, 0.4021, 0.2408], ["N", 0.7973, 0.2742, 0.9129], ["Mg", 0.8287, 0.6501, 0.0622], ["Mg", 0.472, 0.8077, 0.7736], ["Mg", 0.5594, 0.3539, 0.4001], ["O", 0.3495, 0.8434, 0.9013], ["Al", 0.7542, 0.981, 0.5961], ["Mg", 0.0561, 0.6209, 0.6608], ["O", 0.2333, 0.3058, 0.9171], ["O", 0.3501, 0.4345, 0.5855], ["Mg", 0.5411, 0.7289, 0.1448], ["Mg", 0.002, 0.8864, 0.6063], ["O", 0.0973, 0.1741, 0.6169], ["O", 0.5752, 0.512, 0.4575], ["O", 0.5621, 0.6767, 0.8329]]}, "run_times": ["r²SCAN and HSE06 on the channel's crystal in our DFT code (4 atoms): 11 s on 16 vCPUs (Intel Xeon).", "melt, quench and vibrations of the glass with PET-MAD, 6 runs (131 atoms): 2,327 to 3,266 s each on 4 vCPUs (AMD EPYC).", "r²SCAN relaxation of the glass in our DFT code, 6 runs (131 atoms): 96 to 586 s each on 16 vCPUs (AMD EPYC, Intel Xeon).", "levels of the glass in our DFT code, once with HSE06 and twice with dielectric-dependent PBE0, 6 runs (131 atoms): 287 to 531 s each on 16 vCPUs (AMD EPYC, Intel Xeon).", "melt and quench of the insulator on the channel with PET-MAD, 10 runs (318 atoms): 1,454 to 3,241 s each on 16 vCPUs (AMD EPYC, Intel Xeon).", "r²SCAN relaxation of the stack in our DFT code, 10 runs (408 atoms): 329 to 1,126 s each on 16 vCPUs (AMD EPYC, Intel Xeon)."]}